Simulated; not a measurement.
{"formula": "AgCrTiS4", "space_group": "Cm", "property": "piezoelectric response", "method": {"name": "r²SCAN, from the Berry phases and stresses of strained cells, the Born charges and the vibrations at Γ, at 0 K, with those charges from Berry phases, and with the electronic permittivity in PBEsol+U (U = 2.8 eV on Cr), in its magnetic order", "program": "dft", "known_error": "In our tests of r²SCAN on three crystals like wurtzite, d₃₃ was 2 to 20% from the measured one, and a soft crystal's coefficients, or those whose electrons' and atoms' parts largely cancel, can be much further off; none of those tests was on a magnet."}, "notes": ["The coefficients are the independent ones of one domain, in Voigt's notation, with x along a and y in the plane of a and b. e is for a held strain, and d for a free crystal. Both change sign in the inverted crystal.", "The remaining notes are on the crystal's structure and ground state.", "r²SCAN can choose the wrong magnetic order, or give one to a crystal that really has none."], "caution": "Some of these results are doubtful; see the notes after them.", "structure": {"cell": {"a": 14.007, "b": 3.484, "c": 5.982, "beta": 114.79}, "sites": [["Ag", "2a", 0, 0, 0], ["Cr", "2a", 0.2523, 0, 0.2697], ["Ti", "2a", 0.7474, 0, 0.7314], ["S", "2a", 0.1362, 0, 0.48], ["S", "2a", 0.3532, 0, 0.0296], ["S", "2a", 0.6485, 0, -0.0042], ["S", "2a", 0.8617, 0, 0.5324]], "relaxed_in": "r²SCAN", "starting_structure": "a calculated one from the Materials Project"}, "values": {"largest_longitudinal_e_C_per_m2": 1.27, "largest_longitudinal_d_pC_per_N": null, "largest_shear_d_pC_per_N": null, "size_of_hydrostatic_d_pC_per_N": 4.6, "largest_longitudinal_g_mV_m_per_N": null, "largest_thickness_coupling_k2_percent": 1.7, "largest_shear_thickness_coupling_k2_percent": null, "largest_clamped_film_e31f_C_per_m2": 2.2, "largest_harvesting_figure_GPa": 5.2, "e_C_per_m2": {"e11": 0.08, "e12": -0.23, "e13": 0.25, "e15": -0.03, "e24": -1.38, "e26": 1.21, "e31": 0.38, "e32": 0.34, "e33": -0.17, "e35": -0.01}, "d_pC_per_N": null, "elastic_constants_GPa": {"C11": 67.8, "C12": 34.2, "C13": 47.7, "C22": 143, "C23": 41.2, "C33": 108, "C44": 40.8, "C55": 28.9, "C66": 8.4, "C15": 2.5, "C25": 1.1, "C35": -18.1, "C46": -10.8}}, "ground_state": {"method": "r²SCAN", "program": "dft", "energy_above_hull_meV_per_atom": 13, "magnetic_order": "antiferromagnetic"}, "notes_on_the_results": {"notes": ["Perturbation theory here doesn't take r²SCAN with spin, so the electronic permittivity, on which k² and g rest in part, is PBEsol+U's. HSE06 gave no electronic permittivity. The response to a field didn't converge with the k-points of our usual mesh, and no finer one was run. So PBEsol stood in for HSE06, with a U of 2.8 eV on Cr. In our tests PBEsol+U's value was 8 to 34% above HSE06's in seven magnets, and 81% in one with a narrow gap, so it doesn't compare well with another crystal's in HSE06.", "The longitudinal e is largest in size along (x, y, z) = (−0.37, 0.81, 0.45), at −1.27 C/m². Of that, +0.04 comes from the electrons with the atoms held, and −1.31 from the atoms' shifts, to which the vibration at 76 cm⁻¹ (61% Ti, 20% S and 16% Cr, by kinetic energy) gives −1.22.", "A plate's most nearly longitudinal thickness vibration has a coupling k² of up to 1.7%, with the plate's normal along (x, y, z) = (−0.73, 0.64, 0.24). Along it, the static permittivity with the cell held is 68.3, and the stiffness against stretching is 84 GPa. A shear thickness vibration's k² is too unsure to count as a result, since a small error in the forces would change it by more than a quarter.", "In a film that its substrate holds in the plane, the transverse coefficient e₃₁,f, which is the charge on its faces for a stretch in the plane, is up to 2.20 C/m² in size, with the film's normal along (x, y, z) = (−0.28, 0.86, 0.42). With that normal, e₃₁,f is +2.20 C/m² for a stretch along (x, y, z) = (0.63, 0.50, −0.60), against +0.42 for one across that. Of the +2.20, +0.11 comes from the electrons with the atoms held, and +2.09 from the atoms' shifts, to which the vibration at 76 cm⁻¹ (61% Ti, 20% S and 16% Cr, by kinetic energy) gives +2.31. The harvesting figure e₃₁,f²/ε is up to 5.2 GPa, with the normal along (x, y, z) = (−0.34, 0.77, 0.54), where e₃₁,f is 2.09 C/m² in size and the film's relative permittivity is 95.3.", "The strain coefficients d are too unsure to count one by one, since together they would change by more than a quarter with C₁₁, C₂₂, … C₆₆ each 1 GPa stiffer and the vibrations stiffer by their likely error. Most of that change comes from the elastic constants. So stiffened, the largest longitudinal d would be 39.9 pC/N, a plate's largest voltage coefficient g would be 55.7 mV m/N and the largest shear coefficient would be 106 pC/N. The hydrostatic coefficient, which is the polarisation that an equal pressure on all sides gives, is less sensitive, and is 4.6 pC/N in size.", "Those oversensitive figures came out as follows: the shear k² 7.7%, the largest longitudinal d 58.0 pC/N, a plate's largest g 74.5 mV m/N and the largest shear coefficient 152.7 pC/N.", "For comparison, the crystal was relaxed again and calculated wholly in PBEsol, with a U of 2.8 eV on Cr. Its volume there is 4.4% smaller. Its gap on the k-mesh is then 0.31 eV. That gives a largest longitudinal e of 0.57 C/m² and d of 20.4 pC/N. That relaxation, and any run in PBEsol with phonons or Berry phases, count in this record's times, but not in its values.", "The remaining notes are on the crystal's structure and ground state.", "Another structure of this formula, one from the Materials Project in space group I2_12_12_1, lies 9 meV per atom below the crystal.", "Without a U, the gap in r²SCAN of a compound with moments on an open d shell can be several times too narrow."]}, "run_times": {"this_property": ["r²SCAN finite-difference Γ-point phonons with their ground state (14 atoms, 180 k-points, spin-polarised): 13 min on 16 vCPUs (Intel Xeon).", "r²SCAN single point with Berry-phase polarisation, 15 runs (14 atoms, 11×11×11 k-mesh, spin-polarised): 98 s to 5.3 min each on 16 vCPUs, summing to 60 min.", "r²SCAN single point with Berry-phase polarisation, 23 runs (14 atoms, spin-polarised): from 61 s (13×13×13 k-mesh) to 5.7 min (11×11×11 k-mesh) on 32 vCPUs, summing to 79 min.", "HSE06 single point (14 atoms, 40 k-points, spin-polarised): 57 s on 16 vCPUs (Intel Xeon).", "HSE06 DFPT permittivity and Born charges with their ground state (14 atoms, 40 k-points, spin-polarised): 7.5 h on 32 vCPUs (Intel Xeon).", "PBEsol+U single point, 18 runs (14 atoms, spin-polarised): from 8 s (36 k-points, light settings) to 33 s (40 k-points) on 4 vCPUs, summing to 6.1 min.", "PBEsol+U single point, 3 runs (14 atoms, spin-polarised): from 12 s to 22 s (both of those: 180 k-points) on 16 vCPUs (Intel Xeon), summing to 56 s.", "PBEsol+U search for the lowest filling of the orbitals, 3 runs (14 atoms, spin-polarised, light settings): from 9 s (12 k-points) to 33 s (24 k-points) on 4 vCPUs, summing to 59 s.", "PBEsol+U single point with band energies, 5 runs (14 atoms, 180 k-points, spin-polarised): from 17 s (bands at 10 k-points) to 59 s (bands at 192 k-points) on 16 vCPUs (Intel Xeon), summing to 3.1 min.", "PBEsol+U DFPT permittivity and Born charges with their ground state (14 atoms, 180 k-points, 360-point k-mesh for the density and further k-points of its own for the field's response, spin-polarised): 2.0 min on 32 vCPUs (AMD EPYC).", "PBEsol+U relaxation (14 atoms, 80 k-points, spin-polarised, 7 steps): 20 s on 16 vCPUs (Intel Xeon).", "PBEsol+U DFPT Γ-point phonons, permittivity and Born charges with their ground state (14 atoms, 180 k-points, 360-point k-mesh for the density and further k-points of its own for the field's response, spin-polarised): 6.6 min on 32 vCPUs (Intel Xeon).", "PBEsol+U single point with Berry-phase polarisation, 9 runs (14 atoms, 13×13×13 k-mesh, spin-polarised): 2.2 to 5.1 min each on 32 vCPUs (Intel Xeon), summing to 32 min.", "Together these used 324 vCPU-hours."]}}